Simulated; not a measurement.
{"series": "Ions by the loss of X from CrO2HX, in the gas", "what_changes": "the ligand X", "about": "These values are gathered from the members' own records, and the series may have further members that aren't given here. A pair of members is compared in the methods that have both. The methods disagree on it if two put it in opposite orders, each by more than any stated margin, and it's otherwise too close to tell if one is within that margin. Signs are counted likewise. A percentage is null where the mean size is within the margin. Agreement between methods doesn't show that they're right.", "quantities": [{"quantity": "the threshold at 0 K of dissociative attachment, with the electron on what is lost, in eV", "methods_and_checks": ["A threshold is the least energy that an electron has to bring for the parts at rest, with no barrier or resonance calculated, and a negative one means that the step gives out energy. Single points in PySCF, in a triple-zeta basis with diffuse functions (quadruple zeta for CCSD(T)), on ωB97X-D3(BJ) structures, with a shared spin–orbit shift and, unless the value is vertical, zero-point energy. A member may never have been made. Each ion has the lowest form that any start reached. Other isomers weren't searched for, and may lie lower. Thresholds of attachment aren't checked against measurements."], "members": [{"member": "e⁻ + CrO2HEt → CrO2H + C2H5⁻ (X = Et)", "note": "CrO2HEt has 1 further Cr–H contact at a bonding distance (1.84 Å). ωB97M-V is 0.55 eV from CCSD(T) for this value, so the main value is unsure. The double hybrid lies 2.29 eV outside the other functionals' range for this value. Either side may be wrong, as where one determinant describes a species badly. Its own record has more doubts.", "ωB97M-V": 2.44, "PBE0-D3(BJ)": 2.65, "r²SCAN-D4": 2.91, "B2GP-PLYP-D3(BJ)": 5.21, "CCSD(T)": 2.99}, {"member": "e⁻ + CrO2H(NMe2) → CrO2H + NMe2⁻ (X = NMe2, dimethylamido)", "note": "ωB97M-V is 0.69 eV from CCSD(T) for this value, so the main value is unsure. CCSD(T) is unsure, since its triples move it by 0.63 eV for this value. Its own record has more doubts.", "ωB97M-V": 2.61, "PBE0-D3(BJ)": 2.73, "r²SCAN-D4": 3.05, "B2GP-PLYP-D3(BJ)": 5.49, "CCSD(T)": 3.29}, {"member": "e⁻ + CrO2H(OiPr) → CrO2H + OiPr⁻ (X = OiPr, isopropoxo)", "note": "ωB97M-V is 0.59 eV from CCSD(T) for this value, so the main value is unsure. CCSD(T) is unsure, since its triples move it by 0.61 eV for this value. Its own record has more doubts.", "ωB97M-V": 1.79, "PBE0-D3(BJ)": 1.9, "r²SCAN-D4": 2.27, "B2GP-PLYP-D3(BJ)": 4.53, "CCSD(T)": 2.38}], "agreement": {"margin": 0.05, "all methods": {"on_each_member's_sign": {"agree": 3, "disagree": 0}, "on_each_pair's_order": {"agree": 3, "disagree": 0}}, "PBE0-D3(BJ) against ωB97M-V": {"on_each_member's_sign": {"agree": 3, "disagree": 0}, "on_each_pair's_order": {"agree": 3, "disagree": 0}, "mean_difference": 0.147, "mean_absolute_difference_as_percent_of_the_mean_size": 6.4, "mean_absolute_difference_in_changes_between_members_as_percent_of_their_mean_size": 12.2}, "r²SCAN-D4 against ωB97M-V": {"on_each_member's_sign": {"agree": 3, "disagree": 0}, "on_each_pair's_order": {"agree": 3, "disagree": 0}, "mean_difference": 0.463, "mean_absolute_difference_as_percent_of_the_mean_size": 20.3, "mean_absolute_difference_in_changes_between_members_as_percent_of_their_mean_size": 4.9}, "B2GP-PLYP-D3(BJ) against ωB97M-V": {"on_each_member's_sign": {"agree": 3, "disagree": 0}, "on_each_pair's_order": {"agree": 3, "disagree": 0}, "mean_difference": 2.8, "mean_absolute_difference_as_percent_of_the_mean_size": 122.7, "mean_absolute_difference_in_changes_between_members_as_percent_of_their_mean_size": 17.1}, "CCSD(T) against ωB97M-V": {"on_each_member's_sign": {"agree": 3, "disagree": 0}, "on_each_pair's_order": {"agree": 3, "disagree": 0}, "mean_difference": 0.607, "mean_absolute_difference_as_percent_of_the_mean_size": 26.6, "mean_absolute_difference_in_changes_between_members_as_percent_of_their_mean_size": 15.9}}}, {"quantity": "the threshold at 0 K of dissociative ionisation, in eV", "methods_and_checks": ["A threshold is the least energy that an electron has to bring for the parts at rest, with no barrier or resonance calculated, and a negative one means that the step gives out energy. Single points in PySCF, in a triple-zeta basis with diffuse functions (quadruple zeta for CCSD(T)), on ωB97X-D3(BJ) structures, with a shared spin–orbit shift and, unless the value is vertical, zero-point energy. A member may never have been made. Each ion has the lowest form that any start reached. Other isomers weren't searched for, and may lie lower. The check that follows covers only the members that are marked as within it. On 16 measured thresholds of dissociative ionisation (of halomethanes, three hydrides and three carbonyls), ωB97M-V is off by a mean of 0.25 eV (2.1%), which passes the limit of 3% that was set beforehand, as do its trends."], "members": [{"member": "e⁻ + CrO2HEt → CrO2H⁺ (rearranged) + C2H5 + 2 e⁻ (X = Et)", "note": "CrO2HEt has 1 further Cr–H contact at a bonding distance (1.84 Å). CrO2H⁺ has 1 stretched or broken Cr–H bond (2.56 Å) and 1 new O–H contact at a bonding distance (0.97 Å). So this value isn't comparable with an intact ion's. ωB97M-V is 1.05 eV from CCSD(T) for this value, so the main value is unsure. CCSD(T) is unsure, since its triples move it by 1.55 eV for this value. Its own record has more doubts.", "ωB97M-V": 9.25, "PBE0-D3(BJ)": 9.35, "r²SCAN-D4": 10.2, "B2GP-PLYP-D3(BJ)": 11.26, "CCSD(T)": 10.3}, {"member": "e⁻ + CrO2H(NMe2) → CrO2H⁺ (rearranged) + NMe2 + 2 e⁻ (X = NMe2, dimethylamido)", "note": "CrO2H⁺ has 1 stretched or broken Cr–H bond (2.56 Å) and 1 new O–H contact at a bonding distance (0.97 Å). So this value isn't comparable with an intact ion's. ωB97M-V is 1.21 eV from CCSD(T) for this value, so the main value is unsure. CCSD(T) is unsure, since its triples move it by 1.66 eV for this value. Its own record has more doubts.", "ωB97M-V": 10.13, "PBE0-D3(BJ)": 10.22, "r²SCAN-D4": 11.18, "B2GP-PLYP-D3(BJ)": 12.35, "CCSD(T)": 11.34}, {"member": "e⁻ + CrO2H(OiPr) → CrO2H⁺ (rearranged) + OiPr + 2 e⁻ (X = OiPr, isopropoxo)", "note": "CrO2H⁺ has 1 stretched or broken Cr–H bond (2.56 Å) and 1 new O–H contact at a bonding distance (0.97 Å). So this value isn't comparable with an intact ion's. ωB97M-V is 1.18 eV from CCSD(T) for this value, so the main value is unsure. CCSD(T) is unsure, since its triples move it by 1.65 eV for this value. Its own record has more doubts.", "ωB97M-V": 10.57, "PBE0-D3(BJ)": 10.62, "r²SCAN-D4": 11.66, "B2GP-PLYP-D3(BJ)": 12.7, "CCSD(T)": 11.75}], "agreement": {"margin": 0.05, "all methods": {"on_each_member's_sign": {"agree": 3, "disagree": 0}, "on_each_pair's_order": {"agree": 3, "disagree": 0}}, "PBE0-D3(BJ) against ωB97M-V": {"on_each_member's_sign": {"agree": 3, "disagree": 0}, "on_each_pair's_order": {"agree": 3, "disagree": 0}, "mean_difference": 0.08, "mean_absolute_difference_as_percent_of_the_mean_size": 0.8, "mean_absolute_difference_in_changes_between_members_as_percent_of_their_mean_size": 3.8}, "r²SCAN-D4 against ωB97M-V": {"on_each_member's_sign": {"agree": 3, "disagree": 0}, "on_each_pair's_order": {"agree": 3, "disagree": 0}, "mean_difference": 1.03, "mean_absolute_difference_as_percent_of_the_mean_size": 10.3, "mean_absolute_difference_in_changes_between_members_as_percent_of_their_mean_size": 10.6}, "B2GP-PLYP-D3(BJ) against ωB97M-V": {"on_each_member's_sign": {"agree": 3, "disagree": 0}, "on_each_pair's_order": {"agree": 3, "disagree": 0}, "mean_difference": 2.12, "mean_absolute_difference_as_percent_of_the_mean_size": 21.2, "mean_absolute_difference_in_changes_between_members_as_percent_of_their_mean_size": 15.9}, "CCSD(T) against ωB97M-V": {"on_each_member's_sign": {"agree": 3, "disagree": 0}, "on_each_pair's_order": {"agree": 3, "disagree": 0}, "mean_difference": 1.15, "mean_absolute_difference_as_percent_of_the_mean_size": 11.5, "mean_absolute_difference_in_changes_between_members_as_percent_of_their_mean_size": 12.1}}}, {"quantity": "the threshold at 0 K of dissociative attachment, with the electron on what remains, in eV", "methods_and_checks": ["A threshold is the least energy that an electron has to bring for the parts at rest, with no barrier or resonance calculated, and a negative one means that the step gives out energy. Single points in PySCF, in a triple-zeta basis with diffuse functions (quadruple zeta for CCSD(T)), on ωB97X-D3(BJ) structures, with a shared spin–orbit shift and, unless the value is vertical, zero-point energy. A member may never have been made. Each ion has the lowest form that any start reached. Other isomers weren't searched for, and may lie lower. Thresholds of attachment aren't checked against measurements."], "members": [{"member": "e⁻ + CrO2HEt → CrO2H⁻ + C2H5 (X = Et)", "note": "CrO2HEt has 1 further Cr–H contact at a bonding distance (1.84 Å). ωB97M-V is 0.85 eV from CCSD(T) for this value, so the main value is unsure. CCSD(T) is unsure, since its triples move it by 1.17 eV for this value. Its own record has more doubts.", "ωB97M-V": -0.99, "PBE0-D3(BJ)": -0.87, "r²SCAN-D4": -0.32, "B2GP-PLYP-D3(BJ)": 0.73, "CCSD(T)": -0.14}, {"member": "e⁻ + CrO2H(NMe2) → CrO2H⁻ + NMe2 (X = NMe2, dimethylamido)", "note": "ωB97M-V is 1.02 eV from CCSD(T) for this value, so the main value is unsure. CCSD(T) is unsure, since its triples move it by 1.28 eV for this value. Its own record has more doubts.", "ωB97M-V": -0.12, "PBE0-D3(BJ)": 0.01, "r²SCAN-D4": 0.66, "B2GP-PLYP-D3(BJ)": 1.82, "CCSD(T)": 0.9}, {"member": "e⁻ + CrO2H(OiPr) → CrO2H⁻ + OiPr (X = OiPr, isopropoxo)", "note": "ωB97M-V is 0.98 eV from CCSD(T) for this value, so the main value is unsure. CCSD(T) is unsure, since its triples move it by 1.27 eV for this value. Its own record has more doubts.", "ωB97M-V": 0.32, "PBE0-D3(BJ)": 0.41, "r²SCAN-D4": 1.14, "B2GP-PLYP-D3(BJ)": 2.17, "CCSD(T)": 1.31}], "agreement": {"margin": 0.05, "all methods": {"on_each_member's_sign": {"agree": 1, "disagree": 2}, "on_each_pair's_order": {"agree": 3, "disagree": 0}}, "PBE0-D3(BJ) against ωB97M-V": {"on_each_member's_sign": {"agree": 2, "disagree": 0, "too_close_to_tell": 1}, "on_each_pair's_order": {"agree": 3, "disagree": 0}, "mean_difference": 0.113, "mean_absolute_difference_as_percent_of_the_mean_size": 23.8, "mean_absolute_difference_in_changes_between_members_as_percent_of_their_mean_size": 3.1}, "r²SCAN-D4 against ωB97M-V": {"on_each_member's_sign": {"agree": 2, "disagree": 1}, "on_each_pair's_order": {"agree": 3, "disagree": 0}, "mean_difference": 0.757, "mean_absolute_difference_as_percent_of_the_mean_size": 158.7, "mean_absolute_difference_in_changes_between_members_as_percent_of_their_mean_size": 11.5}, "B2GP-PLYP-D3(BJ) against ωB97M-V": {"on_each_member's_sign": {"agree": 1, "disagree": 2}, "on_each_pair's_order": {"agree": 3, "disagree": 0}, "mean_difference": 1.84, "mean_absolute_difference_as_percent_of_the_mean_size": 385.3, "mean_absolute_difference_in_changes_between_members_as_percent_of_their_mean_size": 16.8}, "CCSD(T) against ωB97M-V": {"on_each_member's_sign": {"agree": 2, "disagree": 1}, "on_each_pair's_order": {"agree": 3, "disagree": 0}, "mean_difference": 0.953, "mean_absolute_difference_as_percent_of_the_mean_size": 200.0, "mean_absolute_difference_in_changes_between_members_as_percent_of_their_mean_size": 13.0}}}]}